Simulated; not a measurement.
{"formula": "NaBO2", "space_group": "R-3c", "property": "effective masses", "method": {"name": "r²SCAN without spin–orbit coupling or phonons, as the bare bands' conductivity masses, averaged over each edge's carriers at 300 K", "program": "The DFT code and BoltzTraP2 26.3.1", "known_error": "In our tests against HSE06 with spin–orbit coupling, r²SCAN's mean masses were 8% off for the electrons of 12 semiconductors and 13% off for the holes of nine, which were mostly too light."}, "notes": ["A carrier's mass is the harmonic mean over directions.", "The distance to the next band is the least at one k-point, among the states within 0.1 eV of the edge.", "The remaining notes are on the crystal's structure and ground state.", "The gap in r²SCAN is typically 20 to 30% too narrow, by our tests."], "values": {"electron_mass_mₑ": 0.55, "electron_masses_by_direction_mₑ": {"in the ab plane": 0.7, "along c": 0.38}, "electron_density_of_states_mass_mₑ": 0.57, "effective_density_of_conduction_states_at_300_K_per_cm3": 1.1e+19, "conduction_bottom_at": "Γ", "distance_to_the_next_conduction_band_eV": 2.2, "hole_mass_mₑ": 1.8, "hole_masses_by_direction_mₑ": {"in the ab plane": 1.3, "along c": 6.7}, "hole_density_of_states_mass_mₑ": 2.1, "effective_density_of_valence_states_at_300_K_per_cm3": 7.9e+19, "valence_top_at": "Γ", "distance_to_the_next_valence_band_eV": 0.19}, "structure": {"cell": {"a": 11.861, "c": 6.346}, "sites": [["Na", "18e", 0.4376, 0, 0.25], ["B", "18e", 0.1213, 0, 0.25], ["O", "18e", 0.2315, 0, 0.25], ["O", "18e", 0.8834, 0, 0.25]], "relaxed_in": "r²SCAN", "starting_structure": "a calculated one from the Materials Project"}, "ground_state": {"method": "r²SCAN", "program": "dft", "energy_above_hull_meV_per_atom": 0, "magnetic_order": "none"}, "run_times": {"this_property": ["r²SCAN single point with band energies, 5 runs (24 atoms, 54 k-points): from 8 s (bands at 60 k-points) to 21 s (bands at 320 k-points) on 16 vCPUs (AMD EPYC), summing to 65 s.", "BoltzTraP2, band interpolation and Boltzmann transport (24 atoms, 3 bands, 172 irreducible k-points): 3 s on 4 vCPUs (Intel Xeon).", "Together these used 18 vCPU-minutes."]}}